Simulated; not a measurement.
{"title": "Selective deposition: binding and first reactions of InMe₃ [trimethylindium] on amorphous SiO₂ with 4.1 OH per nm²", "notation": "A star marks what is bound to the surface. Me is methyl.", "series": [{"series": "Selective deposition: InMe₃ [trimethylindium] on each surface", "what_changes": "the surface"}, {"series": "Selective deposition: each precursor on amorphous SiO₂ with 4.1 OH per nm²", "what_changes": "the precursor"}], "method": {"slab": "The slab was cut from a glass that the learned potential PET-MAD-S 1.6 quenched from the melt, and that r²SCAN+rVV10 relaxed to zero stress. Its lower part is held, and the cut bonds there are capped with H or OH. That potential chose which silanols to condense, and annealed the top, and r²SCAN+rVV10 then chose among several forms. For this record DFT relaxed all but the 34 held atoms of the slab's 101 (Si₂₉H₁₂O₆₀), in a periodic cell of 12.05 by 12.04 Å at 91° (1.45 nm²) that is 30 Å high.", "dft": "Plane-wave PAW DFT, with a cutoff of 540 eV (around which the plane waves fade out), the Γ point alone, Gaussian smearing of 0.01 eV and a dipole correction. Each gas is one molecule in a box, at the same cutoff. Structures were converged on r²SCAN+rVV10's own forces, to 0.03 eV/Å unless a doubt says otherwise, by our optimiser, in which a learned potential only chooses the next point. Each energy is then a single point with a search for lower electronic states, magnetic ones included. The values in HSE06-D3(BJ), optB88-vdW, rev-vdW-DF2 and ωB97M-V are such single points on r²SCAN+rVV10's structures, and not those methods' own minima or saddles.", "search_for_poses": "Poses of the whole molecule were proposed by the learned potential PET-MAD-S 1.6.0 and another learned potential, from 240 starts and by brief heating. DFT relaxed 6 of the lowest. The bound state is the lowest that stayed whole, of those and of the reactions' own starts, and a lower one may exist.", "search_for_reactions": "The sorts of reaction were chosen by rule, from the molecule's groups and the face's sites. Each was searched with the potential PET-MAD (PET-MAD-S 1.6, learned from r²SCAN without spin), with D3(BJ) added, from many docked starts at a few sites of each kind and from the lowest poses, by climbing from half-made bonds and by driving them. A second search with a learned potential proposed further paths. DFT followed the likeliest paths of the likeliest sorts, going by their tops and by how firmly their products are held. A product is its own path's, and a lower one may lie at another site. A saddle has a negative curvature in DFT, and was followed down on both sides. No barrier was searched for between the gas, the bound state and a path's own start. A lower path, or another reaction altogether, may exist.", "warnings": "The optimiser's points go through the program's interface for dynamics, which can warn of a trajectory's energy whenever the search jumps to an unrelated structure. A real change of electronic state at a given structure shows against its single point, and is then listed as a doubt.", "states": "All of these are r²SCAN+rVV10's, unless a key names another method. An atom's number is its place in the cell, and a bonded neighbour is any atom within about 1.3 times the sum of the covalent radii, which at a saddle can be a mere contact. Energies count from the surface before the step, with any arriving gas far away. An imaginary wavenumber is from DFT's curvature along a direction that the optimiser's model gave, so its size is a lower limit. A slab's gap and edges are those of the whole thin slab at its k-points, surface states and underside included, so they aren't the material's own. Where a molecule has no bound empty level, its LUMO is a state of its box. The dipole is the whole cell's, and is positive where its positive end is on top. Lists of vibrations hold the other atoms still, and so can give a smaller imaginary one. Positions are those of the molecule and the atoms that hold it, with the vacuum along +z."}, "known_errors": ["This method's transition states missed our check against measurements: r²SCAN+rVV10 put 18 of 19, mostly of small molecules on silicon and metals, lower against the gas than experiments do, and was off by 0.38 eV on average (76% of their mean size, or 3.7 decades in a rate at 250 °C), and rev-vdW-DF2 by 0.30 eV (59%). A second check judged r²SCAN+rVV10's mean errors by pass marks that we fixed beforehand. Its measurements are mostly of small molecules, and its desorptions mostly of weakly bound ones, near 200 K. The 55 free-energy barriers to desorption from metals were 22% off, mostly too high, which passes, but is no better than guessing one value for all (rev-vdW-DF2 was 30% off, mostly too low, and misses). Without Au and Ag r²SCAN+rVV10's error is 32%, which would miss. The 31 on bare oxides and graphite were 18% off, which passes (rev-vdW-DF2 was 29% off, and misses). The 20 prefactors of desorption were 1.5 decades off, mostly too high, which only just passes, but is no better than guessing one value for all. The 16 free-energy barriers to a first reaction on metals were 26% off, mostly too low, which misses (rev-vdW-DF2 was 26% off, mostly too low, and misses). The 14 free-energy barriers to a layer's decomposition on metals were 51% off, mostly too high, which misses, and is no better than guessing one value for all (rev-vdW-DF2 was 50% off, and misses). The worst was four times too high, in a perfect layer that left its fragments no free site, and 3 more layers gave no value. The 10 chances that a precursor reacts at a collision were 4.2 decades off, too high in 8, which misses, and is no better than guessing one value for all (rev-vdW-DF2 was 4.0 decades off, too high in 8, and misses). About half of those references are our estimates from the dose that saturates a face, whereas the calculation is for its best site. The 12 chances that H₂ or CH₄ reacts at a collision with a metal were 1.6 decades off, too high in 12, which passes (rev-vdW-DF2 was 1.0 decades off, too high in 10, and passes). The 43 full layers' densities were 27% off, which misses. On metals the outcome was right for 42 of 43 molecules that react on heating, and 18 of 27 that leave whole, which misses. Another 5 of its slowest cases hadn't ended. No rate was checked for a precursor of Mo, Ru or Hf, on a native oxide, or for any precursor on a layer.", "In r²SCAN+rVV10, 39 bound states moved by 0.02 eV on average (1% of the binding), and by 0.2 eV at most. The tops of 34 fastest reactions moved by 0.11 eV (11% of the barrier): four were lower by 0.1 to 0.5 eV, and three were higher, the worst by 0.8 and 1.2 eV. Once a slower reaction's top fell by 0.5 eV, which made it the fastest. Both searches share their potentials and their rules for sites, so they can miss the same path.", "Outside the rates, energies are electronic ones, extrapolated to no smearing, with no zero-point, thermal or entropy terms and no spin–orbit coupling. They hold for this slab and coverage, and the slab's size wasn't varied for this case.", "The face is one ideal slab, without steps, defects or impurities other than any that its description names, and it carries one such molecule in each cell.", "These are calculated steps on ideal slabs, and no forecast of whether or where a film grows, even where the methods agree. A rule that we built on such steps called 22 of 50 published cases of selective deposition rightly (44%), where always saying “no selectivity” gets 25.", "The SiO₂ slab isn't in its lowest form. The values here count from the slab as it was prepared, unless they say otherwise."], "doubts": ["This is one patch of 1.5 nm² of one glass, whose sites differ from each other and from other patches'. It has strained small rings, and hollows about 5 Å deep."], "binding": {"value": {"quantity": "adsorption energy, which is negative where it binds. With its sign turned it's the barrier to desorption, if none lies in the way of adsorption", "eV": {"r²SCAN+rVV10": -0.85, "HSE06-D3(BJ)": -0.8, "optB88-vdW": -0.82, "rev-vdW-DF2": -0.62, "ωB97M-V": -0.85}, "agreement": "The slab's 5 methods with dispersion agree on the sign, and span 0.23 eV, or 27% of r²SCAN+rVV10's value."}, "relaxed_poses_above_the_lowest_in_r²SCAN+rVV10_eV": "0.00, 0.02, 0.02, 0.02, 0.03, 0.11. These are the relaxations' own energies, before any search for a lower magnetic state.", "held_by": "1 bond between its In and the face's O", "shortest_distances_Å": {"its In to the face's O": 2.47}, "states": {"the surface alone": {"bonded_neighbours_Å": {"Si69": "O77 1.60, O76 1.61, O90 1.63, O58 1.66", "O90": "H91 0.96, Si69 1.63"}, "bader_charges_e": {"Si69": 3.34, "O90": -1.44}, "gap_eV": {"r²SCAN+rVV10": 6.22, "HSE06-D3(BJ)": 7.34}, "band_edges_from_the_vacuum_eV": {"r²SCAN+rVV10": {"highest_filled": -8.15, "lowest_empty": -1.93}, "HSE06-D3(BJ)": {"highest_filled": -9.09, "lowest_empty": -1.75}}, "dipole_e_Å": -0.49}, "the free molecule": {"bonded_neighbours_Å": {"In102": "C103 2.17, C107 2.17, C111 2.17"}, "bader_charges_e": {"In102": 1.23}, "homo_lumo_gap_eV": {"r²SCAN+rVV10": 4.75, "HSE06-D3(BJ)": 5.39}}, "the bound molecule": {"bonded_neighbours_Å": {"Si69": "O77 1.59, O76 1.61, O90 1.64, O58 1.65", "O90": "H91 0.97, Si69 1.64, In102 2.47", "In102": "C103 2.16, C111 2.18, C107 2.18, O90 2.47"}, "bader_charges_e": {"Si69": 3.34, "O90": -1.46, "In102": 1.31, "sum over the atoms from the gas": 0.04}, "gap_eV": {"r²SCAN+rVV10": 4.26, "HSE06-D3(BJ)": 4.99}, "dipole_e_Å": -0.34}}, "vibrations": {"method": "r²SCAN+rVV10, harmonic, with imaginary wavenumbers written as negative", "moving_atoms": "C3H10InO", "zero_point_energy_less_the_reactants_eV": 0.07, "wavenumbers_per_cm": [3732, 3136, 3127, 3111, 3105, 3104, 3104, 3028, 3007, 3004, 1471, 1468, 1457, 1455, 1452, 1451, 1186, 1139, 1117, 972, 793, 748, 723, 704, 674, 648, 617, 504, 492, 474, 343, 298, 252, 227, 178, 143, 131, 120, 112, 104, 84, 64, 59, 40, 15]}, "positions_Å": "O58 5.85 11.34 12.72; Si69 5.91 11.39 14.37; O76 4.56 10.75 14.94; O77 6.00 12.89 14.90; O90 7.15 10.45 14.91; H91 7.94 10.39 14.36; In102 7.46 10.20 17.35; C103 6.00 11.65 18.01; H104 6.32 12.67 17.80; H105 5.88 11.54 19.09; H106 5.03 11.47 17.54; C107 6.98 8.07 17.16; H108 6.28 7.71 17.92; H109 7.91 7.51 17.23; H110 6.52 7.98 16.17; C111 9.60 10.64 17.43; H112 10.07 10.45 16.46; H113 9.74 11.68 17.74; H114 10.09 10.00 18.16"}, "reactions": [{"sort": "exchange of its Me with the face's O–H", "equation": "O–H* + InMe₃ → O–InMe₂* + CH₄", "reacting_bonds": {"where_the_path's_search_began": "at an OH bonded to one Si, with that group's own hydrogen, from a start that also touches an OH bonded to one Si", "bonds_to_form": ["H97–C103", "In102–O96"], "bonds_to_break": ["O96–H97", "In102–C103"], "pairs_that_the_search_drew_together": ["In102–O94"]}, "outcome": "One saddle was found on the path.", "clusters": "A value “on a cluster” is the slab's in ωB97M-V, plus the named method's less ωB97M-V's on C3H17InO3Si2, which is cut from each structure around the reacting atoms, with H on its 5 cut bonds. A gas is its own cluster. Those runs are the DFT code's, all-electron and scalar-relativistic, with the functionals in x2c-TZVPPall with added diffuse functions, and with no counterpoise correction. CCSD(T) is on restricted Hartree–Fock orbitals, with a frozen core and frozen natural orbitals, in x2c-TZVPPall, and MP2 adds the step to x2c-QZVPPall with diffuse functions, without extrapolating. Whatever the cluster leaves out, such as most of a molecule's binding by dispersion, stays the hybrid's. As a test of the cut, the change from r²SCAN+rVV10 to ωB97M-V in the barrier differs by 0.01 eV between cluster and slab, or 9% of that value.", "values": [{"quantity": "barrier, from the bound molecule to the highest saddle", "eV": {"r²SCAN+rVV10": 0.23, "HSE06-D3(BJ)": 0.23, "optB88-vdW": 0.14, "rev-vdW-DF2": 0.13, "ωB97M-V": 0.44}, "agreement": "The slab's 5 methods with dispersion span 0.31 eV, or 135% of r²SCAN+rVV10's value."}, {"quantity": "energy of the highest saddle, from the reactants apart", "eV": {"r²SCAN+rVV10": -0.62, "CCSD(T) on a cluster": -0.39, "HSE06-D3(BJ)": -0.57, "optB88-vdW": -0.67, "rev-vdW-DF2": -0.5, "ωB97M-V": -0.41}, "agreement": "The slab's 5 methods with dispersion agree on the sign, and span 0.26 eV, or 42% of r²SCAN+rVV10's value."}, {"quantity": "reaction energy with all the products on the surface, from the reactants apart", "eV": {"r²SCAN+rVV10": -2.11, "CCSD(T) on a cluster": -2.02, "HSE06-D3(BJ)": -2.01, "optB88-vdW": -2.19, "rev-vdW-DF2": -1.94, "ωB97M-V": -2.01}, "agreement": "The slab's 5 methods with dispersion agree on the sign, and span 0.25 eV, or 12% of r²SCAN+rVV10's value."}, {"quantity": "reaction energy with the by-product in the gas, from the reactants apart", "eV": {"r²SCAN+rVV10": -1.96, "CCSD(T) on a cluster": -1.87, "HSE06-D3(BJ)": -1.85, "optB88-vdW": -2.0, "rev-vdW-DF2": -1.82, "ωB97M-V": -1.85}, "agreement": "The slab's 5 methods with dispersion agree on the sign, and span 0.18 eV, or 9% of r²SCAN+rVV10's value."}, {"quantity": "desorption energy of the by-product, which includes the surface's relaxation afterwards, with no barrier searched for", "eV": {"r²SCAN+rVV10": 0.15, "CCSD(T) on a cluster": 0.15, "HSE06-D3(BJ)": 0.16, "optB88-vdW": 0.19, "rev-vdW-DF2": 0.12, "ωB97M-V": 0.16}, "agreement": "The slab's 5 methods with dispersion agree on the sign, and span 0.07 eV, or 47% of r²SCAN+rVV10's value."}], "notes": ["Where two minima follow each other on the path, the saddle between them wasn't located. They can differ in conformation or in bonding."], "states": [{"state": "the path's start", "is": "a minimum", "energy_eV": -0.78, "lengths_Å": {"H97–C103": 1.94, "In102–O96": 3.33, "O96–H97": 0.99, "In102–C103": 2.23, "In102–O94": 2.47}, "bonded_neighbours_Å": {"O94": "H95 0.98, Si72 1.62, In102 2.47", "O96": "H97 0.99, Si72 1.63", "H97": "O96 0.99", "In102": "C107 2.16, C111 2.17, C103 2.23, O94 2.47", "C103": "H105 1.09, H106 1.09, H104 1.09, In102 2.23"}, "bader_charges_e": {"O94": -1.5, "O96": -1.47, "H97": 0.62, "In102": 1.29, "C103": -0.45, "sum over the atoms from the gas": 0.04}, "gap_eV": {"r²SCAN+rVV10": 4.14, "HSE06-D3(BJ)": 4.89}, "dipole_e_Å": -0.55}, {"state": "the saddle", "is": "a saddle", "energy_eV": -0.62, "lengths_Å": {"H97–C103": 1.48, "In102–O96": 3.19, "O96–H97": 1.18, "In102–C103": 2.36, "In102–O94": 2.34}, "angles_deg": {"O96–H97–C103": 166, "In102–C103–H97": 73, "H97–O96–In102": 39, "C103–In102–O96": 54}, "imaginary_wavenumber_per_cm": 867, "bonded_neighbours_Å": {"O94": "H95 0.98, Si72 1.64, In102 2.34", "O96": "H97 1.18, Si72 1.60", "H97": "O96 1.18", "In102": "C107 2.14, C111 2.15, C103 2.36, O94 2.34", "C103": "H104 1.09, H105 1.10, H106 1.10, In102 2.36"}, "bader_charges_e": {"O94": -1.49, "O96": -1.51, "H97": 0.5, "In102": 1.34, "C103": -0.47}, "gap_eV": {"r²SCAN+rVV10": 4.66, "HSE06-D3(BJ)": 5.43}, "dipole_e_Å": -0.42}, {"state": "intermediate 1", "is": "a minimum", "energy_eV": -1.64, "lengths_Å": {"H97–C103": 1.09, "In102–O96": 3.71, "O96–H97": 2.49, "In102–C103": 2.99, "In102–O94": 2.26}, "bonded_neighbours_Å": {"O94": "H95 0.98, Si72 1.69, In102 2.26", "O96": "Si72 1.56", "H97": "C103 1.09", "In102": "C111 2.11, C107 2.11, O94 2.26", "C103": "H104 1.09, H105 1.09, H106 1.09, H97 1.09"}, "bader_charges_e": {"O94": -1.46, "O96": -1.58, "H97": 0.02, "In102": 1.35, "C103": -0.04}, "gap_eV": {"r²SCAN+rVV10": 5.19, "HSE06-D3(BJ)": 6.32}, "dipole_e_Å": -0.29}, {"state": "the path's end", "is": "a minimum", "energy_eV": -2.11, "lengths_Å": {"H97–C103": 1.09, "In102–O96": 2.26, "O96–H97": 4.77, "In102–C103": 3.57, "In102–O94": 2.74}, "bonded_neighbours_Å": {"O94": "H95 0.97, Si72 1.63", "O96": "Si72 1.59, In102 2.26", "H97": "C103 1.09", "In102": "C107 2.12, C111 2.13, O96 2.26, O98 2.59", "C103": "H106 1.09, H105 1.09, H104 1.09, H97 1.09"}, "bader_charges_e": {"O94": -1.49, "O96": -1.55, "H97": -0.01, "In102": 1.41, "C103": 0.0}, "gap_eV": {"r²SCAN+rVV10": 5.14, "HSE06-D3(BJ)": 5.9}, "dipole_e_Å": -0.33, "other_bonds_since_the_reactants": "O98–In102 formed"}, {"state": "the surface after the step", "is": "a minimum", "lengths_Å": {"In102–O96": 2.24, "In102–O94": 2.69}, "bonded_neighbours_Å": {"O94": "H95 0.97, Si72 1.64", "O96": "Si72 1.59, In102 2.24", "In102": "C107 2.12, C111 2.13, O96 2.24"}, "bader_charges_e": {"O94": -1.49, "O96": -1.55, "In102": 1.41}, "gap_eV": {"r²SCAN+rVV10": 5.18, "HSE06-D3(BJ)": 5.93}, "band_edges_from_the_vacuum_eV": {"r²SCAN+rVV10": {"highest_filled": -6.93, "lowest_empty": -1.75}, "HSE06-D3(BJ)": {"highest_filled": -7.47, "lowest_empty": -1.54}}, "dipole_e_Å": -0.32}, {"state": "the leaving gas", "is": "a molecule of CH₄", "lengths_Å": {"H97–C103": 1.09}, "bonded_neighbours_Å": {"H97": "C103 1.09", "C103": "H106 1.09, H105 1.09, H97 1.09, H104 1.09"}, "bader_charges_e": {"H97": 0.0, "C103": 0.02}, "homo_lumo_gap_eV": {"r²SCAN+rVV10": 9.73, "HSE06-D3(BJ)": 10.18}}], "vibrations_at_its_top": {"method": "r²SCAN+rVV10, harmonic, with imaginary wavenumbers written as negative", "moving_atoms": "C3H11InO", "zero_point_energy_less_the_reactants_eV": -0.05, "wavenumbers_per_cm": [3355, 3147, 3139, 3125, 3125, 3108, 3045, 3037, 3036, 2980, 1543, 1458, 1451, 1450, 1446, 1445, 1360, 1246, 1209, 1191, 1188, 1100, 859, 745, 738, 717, 699, 674, 662, 579, 534, 485, 389, 385, 351, 251, 152, 145, 140, 118, 95, 93, 83, 80, 72, 45, 22, -821]}, "positions_Å": {"the saddle": "Si72 8.24 6.55 14.73; O94 7.14 7.64 15.26; H95 7.15 8.60 15.05; O96 8.15 5.35 15.79; H97 7.41 5.56 16.69; In102 5.33 6.71 16.42; C103 6.73 5.65 18.00; H104 7.24 6.42 18.57; H105 7.25 4.70 18.14; H106 5.77 5.47 18.50; C107 4.71 8.44 17.52; H108 5.51 9.17 17.50; H109 4.53 8.15 18.56; H110 3.81 8.89 17.11; C111 4.71 5.33 14.89; H112 5.54 4.67 14.63; H113 3.87 4.73 15.25; H114 4.38 5.87 14.00", "the surface after the step": "Si72 8.26 6.44 14.71; O94 7.09 7.39 15.35; H95 6.98 8.33 15.13; O96 8.26 5.17 15.68; In102 6.18 5.14 16.49; C107 6.58 5.39 18.56; H108 7.22 4.57 18.89; H109 5.67 5.40 19.16; H110 7.11 6.34 18.69; C111 4.86 4.89 14.84; H112 5.46 4.94 13.92; H113 4.36 3.92 14.89; H114 4.12 5.68 14.83"}}], "rates": {"about": "Rates are by transition-state theory, from each named method's energies on r²SCAN+rVV10's structures, with a value for each temperature. The spread is the range of the methods' logarithms. rev-vdW-DF2 and optB88-vdW are close kin, so their agreement shows little. Gases are ideal, with their translation, rigid rotation, symmetry number and spin. Calculated vibrations are r²SCAN+rVV10's harmonic ones, of the whole molecule and of the surface's light atoms that it engages. A small imaginary one counts as real, and any under 50 cm⁻¹ is raised to that. Every site is taken to cover 0.2 nm², to match the calculated one, to ignore its neighbours and to trap each molecule that strikes it while it's empty. Desorption follows from that by detailed balance. “At once” marks a constant over kT/h, about 10¹³ s⁻¹, where this theory fails and no spread is given. A reaction's rate is how fast an unreacted site is converted for good, if that were its only reaction. A product can fall back until its by-product leaves, or until a further step uses it up, which is assumed to take a second. Only the time that a site spends unreacted is counted, so a rate can exceed that step's. The rate includes the wait for a molecule, so it can't exceed the collisions, and methods that all reach that limit may still differ on the barrier. Tunnelling, other conformers and a weakly bound molecule's free gliding are left out, so the spread isn't the whole error. These are single steps on an ideal face, and not rates of growth.", "celsius": [150, 250, 350, 450], "gas_pressure_Pa": 10, "log10_collisions_with_a_site_per_second": [4.3, 4.3, 4.2, 4.2], "the_whole_molecule": {"vibrations": "calculated", "entropy_of_adsorption_J_per_mol_K_at_250_C_and_1_bar": -189, "desorption": {"log10_prefactor_per_second_at_250_C": 17.9, "arrhenius_activation_energy_eV_at_250_C": {"r²SCAN+rVV10": 0.73, "optB88-vdW": 0.7, "HSE06-D3(BJ)": 0.68, "ωB97M-V": 0.73}, "log10_rate_constant_per_second": {"r²SCAN+rVV10": [9.2, 10.9, 12.0, 12.8], "rev-vdW-DF2": [11.9, "at once", "at once", "at once"], "optB88-vdW": [9.6, 11.2, 12.3, 13.0], "HSE06-D3(BJ)": [9.8, 11.4, 12.4, 13.2], "ωB97M-V": [9.2, 10.9, 12.0, 12.8], "spread": [2.7, null, null, null]}}, "log10_share_of_sites_taken_if_it_did_not_react": {"r²SCAN+rVV10": [-4.9, -6.6, -7.8, -8.6], "rev-vdW-DF2": [-7.6, -8.8, -9.6, -10.2], "optB88-vdW": [-5.3, -6.9, -8.1, -8.8], "HSE06-D3(BJ)": [-5.5, -7.1, -8.2, -9.0], "ωB97M-V": [-4.9, -6.7, -7.8, -8.6], "spread": [2.7, 2.2, 1.8, 1.6]}}, "reactions": [{"equation": "O–H* + InMe₃ → O–InMe₂* + CH₄", "vibrations": "calculated", "over_its_transition_state_from_the_bound_molecule": {"log10_prefactor_per_second_at_250_C": 12.7, "arrhenius_activation_energy_eV_at_250_C": {"r²SCAN+rVV10": 0.11, "rev-vdW-DF2": 0.01, "optB88-vdW": 0.03, "HSE06-D3(BJ)": 0.11, "ωB97M-V": 0.32}, "log10_rate_constant_per_second": {"r²SCAN+rVV10": [11.4, 11.6, 11.8, 11.9], "rev-vdW-DF2": [12.6, 12.6, 12.7, 12.7], "optB88-vdW": [12.4, 12.4, 12.5, 12.5], "HSE06-D3(BJ)": [11.4, 11.6, 11.8, 11.9], "ωB97M-V": [8.9, 9.6, 10.1, 10.5], "spread": [3.7, 3.0, 2.6, 2.2]}}, "log10_reverse_rate_constant_per_second": {"r²SCAN+rVV10": [-5.8, -2.7, -0.6, 0.9], "rev-vdW-DF2": [-5.3, -2.3, -0.3, 1.2], "optB88-vdW": [-6.2, -3.1, -0.9, 0.7], "HSE06-D3(BJ)": [-5.3, -2.3, -0.3, 1.2], "ωB97M-V": [-7.1, -3.8, -1.5, 0.2], "spread": [1.8, 1.5, 1.2, 1.0]}, "desorption_of_its_by_product": {"log10_prefactor_per_second_at_250_C": 13.2, "arrhenius_activation_energy_eV_at_250_C": {"r²SCAN+rVV10": 0.06, "rev-vdW-DF2": 0.03, "optB88-vdW": 0.1, "HSE06-D3(BJ)": 0.07, "ωB97M-V": 0.07}, "log10_rate_constant_per_second": {"r²SCAN+rVV10": [12.4, 12.6, 12.7, 12.7], "rev-vdW-DF2": [12.8, 12.9, 12.9, 12.9], "optB88-vdW": [12.0, 12.2, 12.4, 12.5], "HSE06-D3(BJ)": [12.3, 12.5, 12.6, 12.7], "ωB97M-V": [12.3, 12.5, 12.6, 12.7], "spread": [0.8, 0.7, 0.5, 0.4]}}, "log10_chance_that_a_colliding_molecule_reacts_before_it_leaves": {"r²SCAN+rVV10": [0.0, -0.1, -0.4, -0.9], "rev-vdW-DF2": [-0.1, -0.6, -1.2, -1.7], "optB88-vdW": [0.0, 0.0, -0.2, -0.6], "HSE06-D3(BJ)": [0.0, -0.2, -0.7, -1.2], "ωB97M-V": [-0.5, -1.3, -1.9, -2.3], "spread": [0.5, 1.3, 1.7, 1.7]}, "log10_rate_per_site_per_second": {"r²SCAN+rVV10": [4.3, 4.2, 3.8, 3.3], "rev-vdW-DF2": [4.2, 3.7, 3.0, 2.5], "optB88-vdW": [4.3, 4.2, 4.0, 3.6], "HSE06-D3(BJ)": [4.3, 4.1, 3.5, 2.9], "ωB97M-V": [3.8, 2.9, 2.3, 1.9], "spread": [0.5, 1.3, 1.7, 1.7]}}]}, "run_times": ["placing of the adsorbate's starts, by geometry alone: 4 s on 4 vCPUs (AMD EPYC).", "relaxations with a learned potential, and not DFT, 2 runs (114 atoms): 1 to 65 s each on one shared H100.", "anneals by molecular dynamics, and relaxations with a learned potential, and not DFT, 2 runs (109 to 114 atoms): 66 to 77 s each on one shared H100.", "search for poses with the learned potential PET-MAD-S 1.6.0 and D3 (114 atoms): 1,788 s on 16 vCPUs (AMD EPYC).", "r²SCAN+rVV10 relaxation, with the learned potential PET-MAD choosing the steps, 11 runs (101 to 114 atoms): 36 to 195 s each on 16 vCPUs (AMD EPYC, Intel Xeon).", "r²SCAN+rVV10 single point, with a search for lower electronic states, 10 runs (101 to 114 atoms): 43 to 142 s each on 16 vCPUs (AMD EPYC, Intel Xeon).", "r²SCAN+rVV10 relaxation of a molecule in the DFT code, with the learned potential PET-MAD choosing the steps, 2 runs (5 to 13 atoms): 19 to 23 s each on 8 vCPUs (AMD EPYC).", "r²SCAN+rVV10 single point of a molecule in the DFT code, with a search for lower electronic states, 2 runs (5 to 13 atoms): 20 to 43 s each on 8 vCPUs (AMD EPYC, Intel Xeon).", "search for the step's paths with the learned potential PET-MAD and D3(BJ) (114 atoms): 2,774 s on 16 vCPUs (Intel Xeon).", "first guesses at the step's saddles with the learned potential PET-MAD and D3(BJ) (114 atoms): 431 s on 16 vCPUs (AMD EPYC).", "searches for saddles and their ends with a learned potential, and not DFT, 3 runs (114 atoms): 38 to 216 s each on one shared H100.", "turning groups about their bonds, with no energies: 3 s on 4 vCPUs (AMD EPYC).", "checks of the proposed structures with the learned potential PET-MAD and D3(BJ) (114 atoms): 391 s on 8 vCPUs (AMD EPYC).", "r²SCAN+rVV10 search for saddles and their ends in the DFT code, with the learned potential PET-MAD choosing the steps (114 atoms): 810 s on 32 vCPUs (AMD EPYC).", "rev-vdW-DF2 single point of a molecule in the DFT code, with a search for lower electronic states, 2 runs (5 to 13 atoms): 17 to 22 s each on 8 vCPUs (AMD EPYC).", "optB88-vdW single point of a molecule in the DFT code, with a search for lower electronic states, 2 runs (5 to 13 atoms): 12 to 29 s each on 8 vCPUs (AMD EPYC).", "HSE06-D3(BJ) single point of a molecule in the DFT code, with a search for lower electronic states, 2 runs (5 to 13 atoms): 13 to 38 s each on 8 vCPUs (AMD EPYC).", "ωB97M-V single point of a molecule in the DFT code, with a search for lower electronic states, 2 runs (5 to 13 atoms): 43 to 67 s each on 8 vCPUs (AMD EPYC).", "rev-vdW-DF2 single point, with a search for lower electronic states, 2 runs (101 to 114 atoms): 30 to 39 s each on 16 vCPUs (AMD EPYC).", "optB88-vdW single point, with a search for lower electronic states, 2 runs (101 to 114 atoms): 28 to 58 s each on 16 vCPUs (AMD EPYC).", "HSE06-D3(BJ) single point, with a search for lower electronic states (101 atoms): 16 s on one H200.", "ωB97M-V single point, with a search for lower electronic states (101 atoms): 32 s on one H200.", "rev-vdW-DF2 single points on 5 structures in the DFT code, with a search for lower electronic states (114 atoms): 602 s on 16 vCPUs (Intel Xeon).", "optB88-vdW single points on 5 structures in the DFT code, with a search for lower electronic states (114 atoms): 203 s on 16 vCPUs (AMD EPYC).", "HSE06-D3(BJ) single points on 5 structures in the DFT code, with a search for lower electronic states (114 atoms): 1,413 s on 16 vCPUs (AMD EPYC).", "ωB97M-V single points on 5 structures in the DFT code, with a search for lower electronic states (114 atoms): 2,762 s on 16 vCPUs (AMD EPYC).", "r²SCAN+rVV10 force constants by finite differences in the DFT code, 11 runs (101 to 114 atoms): 103 to 1,501 s each on 16 vCPUs (AMD EPYC, Intel Xeon).", "r²SCAN+rVV10 force constants by finite differences in the DFT code, 2 runs (5 to 13 atoms): 261 to 1,206 s each on 8 vCPUs (Intel Xeon).", "HSE06-D3(BJ) single point, with a search for lower electronic states (114 atoms): 159 s on 16 vCPUs (AMD EPYC).", "ωB97M-V single point, with a search for lower electronic states (114 atoms): 1,242 s on 16 vCPUs (Intel Xeon).", "single points of a molecule or a capped cluster in HSE06-D3(BJ), ωB97M-V, r²SCAN+rVV10, in a triple-zeta basis, in the DFT code, 8 runs (5 to 26 atoms): 11 to 70 s each on 8 vCPUs (Intel Xeon).", "CCSD(T) of a molecule or a capped cluster in a triple-zeta basis, with MP2 in a quadruple-zeta one, in the DFT code, 3 runs (5 to 13 atoms): 11 to 180 s each on 8 vCPUs (Intel Xeon).", "CCSD(T) of a molecule or a capped cluster in a triple-zeta basis, with MP2 in a quadruple-zeta one, in the DFT code, 4 runs (26 atoms): 84 to 212 s each on 32 vCPUs (AMD EPYC, Intel Xeon).", "CCSD(T) of a molecule or a capped cluster in a triple-zeta basis, with MP2 in a quadruple-zeta one, in the DFT code (21 atoms): 275 s on 16 vCPUs (Intel Xeon)."]}